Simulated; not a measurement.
{"formula": "Zr2Co3", "space_group": "Fdd2", "property": "magnetic ground state among collinear orders", "method": {"name": "r²SCAN", "program": "dft", "known_error": "On metals of V to Ni other than oxides and halides in our tests, it told rightly whether a magnet has a net moment or is an antiferromagnet in 82 of 96, made strong magnets' net moments 14% too large on average, and gave moments to 13 of 22 that have no magnetic order. Its competing phases and elements may have used any of our builds. Put on one zero, their energies agreed within 0.13 meV per atom in nine of ten, but about one magnetic run in fifty ended in another state."}, "notes": ["The moments are spins alone, and a site's is that within a sphere whose radius is about 0.4 of its atom's shortest bond.", "A label such as Co1 counts that element's sites, in the structure's order.", "r²SCAN puts the magnetic metals Cr, Fe and Co too low in energy beside many of their compounds, so one that has been made can seem unstable, most of all where that element is among its competing phases.", "Plain r²SCAN's moments in the antiferromagnetic metals that we tested were about right where the measured ones are large, but 1 to 2 μB too high where those are about 2 μB or less. Plain r²SCAN also gives moments, small or large, to many metals that have no magnetic order."], "caution": "Some of these results are doubtful; see the notes after them.", "values": {"magnetic_order": "antiferromagnetic", "kind_of_order_is_decided_in_this_method": true, "net_moment_μB_per_formula_unit": 0.0, "site_moments_μB": {"Zr": [0.11, -0.11, 0.04, -0.04], "Co1": [1.77, -1.77, 1.59, -1.59], "Co2": [1.17, -1.17, 1.11, -1.11, 0.97, -0.97]}, "list_of_orders": [{"order": "the ground state's order (spins opposed in none of the Co1–Co2 pairs at 2.26 Å, 1/4 at 2.31 Å, 1/4 of the Co2–Co2 pairs at 3.67 Å, half at 3.68 Å, 3/4 of the Co1–Co2 pairs at 4.11 Å and half at 4.14 Å)", "energy_meV_per_magnetic_atom": -3.4}, {"order": "parallel spins", "energy_meV_per_magnetic_atom": 0}, {"order": "spins opposed in none of the Co1–Co2 pairs at 2.26 Å, half at 2.31 Å, half of the Co2–Co2 pairs at 3.67 Å, none at 3.68 Å, half of the Co1–Co2 pairs at 4.11 Å and all at 4.14 Å", "energy_meV_per_magnetic_atom": 17.9}]}, "structure": {"cell": {"a": 9.101, "b": 13.312, "c": 5.035}, "sites": [["Zr", "16b", 0.0852, 0.2005, 0], ["Co", "8a", 0, 0, 0.2226], ["Co", "16b", 0.0761, 0.1283, 0.5085]], "relaxed_in": "r²SCAN", "starting_structure": "a calculated one from the Alexandria database"}, "ground_state": {"method": "r²SCAN", "program": "dft", "energy_above_hull_meV_per_atom": 120}, "notes_on_the_results": {"notes": ["By their coarse meshes of k-points, the list's energies can be several meV off.", "Spins are parallel out to 2.27 Å, and opposed in 1/4 of the Co1–Co2 pairs at 2.34 Å and in 1/4 of the Co2–Co2 pairs at 2.60 Å. The spins form (111) layers 1.1 to 1.9 Å apart, three up and three down.", "This is the lowest state found from 21 collinear starts. The list's distances and energies, per Co, are from rougher runs with fewer k-points, on the structure relaxed from parallel spins. With the two compared states relaxed and with the full k-points, this state lies 9.7 meV per Co below parallel spins. The list leaves out further states, from +22 up.", "By our own fit to the orders' energies, the couplings compete. So a non-collinear order, which this search leaves out, is likely to be lower.", "In its magnetic order, a distortion strains the crystal by up to 0.5% and shifts atoms by up to 0.05 Å, which is averaged out in the structure that is given."]}}